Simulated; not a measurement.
{"material": "amorphous Ge₅₀Si₈Se₄₂", "nominal_atomic_percent": {"Ge": 50.0, "Se": 42.0, "Si": 8.0}, "how_its_cells_were_made": "A learned potential (a NEP) cooled 6 melts of about 100 atoms (starting temperature 1200 K) at 0.7 K/ps, under 0.3 GPa, and another, PET-MAD, annealed them. VASP, in r²SCAN+rVV10 without spin, then relaxed each glass's atoms and volume at 0 K. The melts were cooled under a load, which was chosen to bring six trial glasses near their measured densities. So fast a quench leaves more disorder than a real glass has, and the composition may really crystallise or unmix.", "cell": "Number 1 of 6. One cell's values scatter about the glass's.", "atoms_in_the_cell": {"Ge": 50, "Se": 42, "Si": 8}, "structure": {"method": "A learned potential's quench, last relaxed in r²SCAN+rVV10 by our DFT code.", "cubic_cell_side_angstrom": 13.705, "positions_angstrom": {"Ge": [[10.18, 7.7, 8.29], [6.3, 0.85, 2.77], [6.29, 9.85, 2.37], [1.49, 10.46, 3.59], [11.91, 2.4, 12.47], [2.36, 13.43, 9.52], [0.75, 10.98, 6.27], [4.01, 3.28, 11.38], [10.99, 12.64, 4.17], [1.26, 7.18, 1.96], [9.02, 0.32, 1.17], [2.86, 13.59, 11.99], [1.92, 6.91, 6.09], [3.24, 8.71, 10.04], [0.71, 1.77, 3.0], [5.64, 9.35, 7.21], [10.48, 10.23, 7.66], [7.42, 5.55, 9.96], [12.51, 12.78, 10.04], [3.71, 7.83, 7.67], [2.38, 4.51, 5.73], [2.2, 1.92, 8.42], [0.68, 11.79, 8.72], [1.36, 13.32, 1.86], [2.44, 3.43, 3.55], [4.41, 12.62, 8.38], [12.37, 4.91, 11.52], [3.08, 10.45, 1.52], [11.71, 8.9, 4.12], [0.79, 5.34, 10.28], [13.65, 1.34, 5.28], [5.1, 9.93, 11.47], [2.33, 5.01, 1.72], [7.36, 6.47, 0.02], [1.23, 10.43, 12.42], [12.44, 7.03, 12.83], [0.7, 3.14, 6.88], [12.62, 12.5, 2.23], [12.66, 6.87, 2.85], [0.96, 8.07, 13.3], [8.69, 3.79, 3.26], [5.02, 13.13, 1.03], [7.44, 13.22, 11.39], [2.3, 6.91, 11.52], [10.26, 12.03, 9.41], [13.09, 12.17, 12.42], [3.59, 11.42, 12.93], [13.36, 5.14, 8.06], [11.96, 10.84, 5.75], [11.22, 5.44, 9.29]], "Se": [[4.5, 4.95, 0.8], [9.16, 5.64, 12.04], [8.17, 8.8, 13.43], [8.4, 10.66, 6.56], [11.03, 2.83, 1.08], [9.54, 2.0, 11.73], [8.69, 12.98, 3.49], [4.73, 5.73, 8.45], [12.64, 4.73, 3.9], [0.94, 9.69, 10.06], [7.81, 2.56, 5.32], [9.17, 11.45, 11.4], [1.52, 13.32, 5.8], [11.36, 0.89, 5.55], [13.37, 7.16, 6.76], [9.46, 9.03, 3.24], [4.51, 2.27, 3.96], [0.73, 0.39, 13.17], [6.75, 5.42, 3.44], [8.13, 8.11, 9.65], [11.37, 8.72, 11.4], [4.11, 1.65, 13.11], [0.58, 4.23, 0.26], [5.51, 0.52, 6.98], [13.01, 10.04, 2.3], [6.04, 11.55, 9.76], [5.72, 2.55, 9.91], [11.29, 12.36, 0.26], [3.88, 11.02, 6.7], [7.2, 12.36, 0.17], [5.83, 6.69, 11.64], [2.42, 8.12, 3.95], [1.74, 3.05, 10.55], [6.13, 8.59, 4.8], [4.63, 11.64, 3.03], [11.09, 6.79, 1.08], [12.46, 1.42, 9.46], [7.47, 2.42, 1.36], [9.19, 6.89, 6.24], [9.03, 0.17, 8.46], [4.58, 8.54, 1.14], [9.74, 3.74, 8.34]], "Si": [[6.05, 3.87, 4.88], [10.19, 1.83, 9.56], [4.57, 4.28, 6.66], [4.55, 2.33, 7.93], [9.27, 7.92, 11.7], [8.38, 8.79, 5.23], [12.98, 3.4, 2.02], [4.04, 5.48, 12.34]]}}, "density": {"method": "The volume that VASP's r²SCAN+rVV10 gave after the learned potential's quench.", "known_error": "It was about 4% under the measured density in 32 chalcogenide glasses and films.", "g_per_cm3": 4.63}, "thermal_conductivity": {"method": "Calculated by the harmonic theory of Allen and Feldman, in r²SCAN+rVV10 without spin, by our plane-wave PAW DFT code. That relaxed the cell's atoms again at its volume, to 0.003 eV/Å, and found its force constants by perturbation theory, at 300 eV and Γ. They were interpolated to 4×4×4 wavevectors. The long-ranged forces of the Born charges are left out in this cell, and the levels there are smeared by 0.05 eV. A mode's diffusivity sums its couplings to the others by the heat flux, and we gave that sum's delta function a Gaussian's standard deviation of 0.48 meV, which is four spacings of the lower half of the modes. The modes have Bose–Einstein statistics, and the structure is frozen at every temperature. Anharmonicity, the long free paths of sound waves, any electrons' heat and a film's interfaces are left out.", "known_error": "It usually reads low, and it failed its check on changes. For about 35 chalcogenide glasses and films at room temperature, it gave a median of about 0.75 of the measured value, and 0.6 to 1.15 for eight in ten. Most bulk selenides read about 0.7, as did Ge₂Sb₂Te₅, the best-measured film, while one laboratory's films and two Te-rich glasses mostly read high. It followed the changes among bulk Ge–Ga–Se glasses, but among like tellurides it did worse than assuming none. Other temperatures are unchecked, and many such glasses soften or crystallise below 600 K.", "at_300_k_w_per_m_k": 0.217, "along_x_y_and_z_at_300_k_w_per_m_k": [0.188, 0.236, 0.227], "by_temperature_w_per_m_k": {"100 K": 0.189, "150 K": 0.205, "200 K": 0.212, "250 K": 0.215, "300 K": 0.217, "400 K": 0.219, "500 K": 0.22, "600 K": 0.22}, "notes_on_the_results": {"cautions": ["Its response to a field was very uneven, or off by over 10% by the program's estimate, so it was run again without the field."]}}, "run_times": ["r²SCAN+rVV10 relaxation, perturbation theory with a field and Allen–Feldman sums in our DFT code (100 atoms): 987 s on 16 vCPUs (AMD EPYC).", "r²SCAN+rVV10 relaxation, perturbation theory and Allen–Feldman sums in our DFT code (100 atoms): 756 s on 16 vCPUs (AMD EPYC)."]}